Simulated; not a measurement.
{"formula": "HfTa2Mn9", "space_group": "R-3m", "property": "electric field gradients and quadrupole couplings", "method": {"name": "r²SCAN", "program": "dft", "known_error": "In our tests on 74 crystals, none a known magnet or with a U, 83 quadrupole couplings lay typically 10% from the measured ones, but small ones can be far off, and in four salts with nearly degenerate d orbitals Fe's Mössbauer splittings were mostly 1.6 to 3 times too large."}, "notes": ["The gradients are for atoms at rest. Vzz is the tensor's principal value of largest size. A coupling is the size of eQVzz/h, for the isotope's tabulated quadrupole moment Q (Stone, IAEA, INDC(NDS)-0833, 2021). A site's number counts its element's sites in the structure's order.", "Spin–orbit coupling is left out, which can move the gradients at and beside Hf and Ta. In our tests it moved some heavy elements' by next to nothing, and Bi's in Bi₂Se₃ by over half.", "The remaining notes are on the crystal's structure and ground state.", "r²SCAN can give a metal moments that are too large, or that the real one lacks, and can choose the wrong order.", "r²SCAN's large moments on Mn made several metals' volumes over 5% too large in our tests."], "caution": "Some of these results are doubtful; see the notes after them.", "values": {"sites": {"Hf": {"Vzz_1e21_V_per_m2": -8.05, "asymmetry": 0.41, "isotope": "177Hf", "quadrupole_coupling_size_MHz": 656, "highest_NQR_line_MHz": 138}, "Ta": {"Vzz_1e21_V_per_m2": -3.19, "asymmetry": 0.72, "isotope": "181Ta", "quadrupole_coupling_size_MHz": 245, "highest_NQR_line_MHz": 49.6}, "Mn1": {"Vzz_1e21_V_per_m2": -3.27, "asymmetry": 0.55, "Vzz_axis": "at 32° to its shortest bond (to Mn)", "isotope": "55Mn", "quadrupole_coupling_size_MHz": 26.1, "highest_NQR_line_MHz": 7.44}, "Mn2": {"Vzz_1e21_V_per_m2": -3.35, "asymmetry": 0.23, "Vzz_axis": "along c", "isotope": "55Mn", "quadrupole_coupling_size_MHz": 26.7, "highest_NQR_line_MHz": 7.93}, "Mn3": {"Vzz_1e21_V_per_m2": -2.3, "asymmetry": 0.54, "isotope": "55Mn", "quadrupole_coupling_size_MHz": 18.3, "highest_NQR_line_MHz": 5.23}}}, "structure": {"cell": {"a": 4.994, "c": 24.101}, "sites": [["Hf", "3a", 0, 0, 0], ["Ta", "6c", 0, 0, 0.1417], ["Mn", "3b", 0, 0, 0.5], ["Mn", "6c", 0, 0, 0.3368], ["Mn", "18h", 0.1617, 0.8383, 0.2473]], "relaxed_in": "r²SCAN", "starting_structure": "a calculated one from the Alexandria database"}, "ground_state": {"method": "r²SCAN", "program": "dft", "energy_above_hull_meV_per_atom": 79, "magnetic_order": "antiferromagnetic"}, "notes_on_the_results": {"notes": ["By Löwdin's projections, Mn1's d orbitals hold 5.74 electrons, and dxy + dx²−y² − (dxz + dyz)/2 − dz² is −0.08, with z along the axis of Vzz; Mn2's d orbitals hold 5.67 electrons, and dxy + dx²−y² − (dxz + dyz)/2 − dz² is +0.01, with z along the axis of Vzz; Mn3's d orbitals hold 5.73 electrons, and dxy + dx²−y² − (dxz + dyz)/2 − dz² is −0.06, with z along the axis of Vzz. These counts move charge from anions to cations, so they compare only between sites with like neighbours, and to about 0.03 electron. A positive imbalance makes Vzz more positive, but uneven p orbitals, which aren't counted, often outweigh it.", "At Hf and Ta, a coarser mesh of k-points may change the gradient by up to a quarter, or by 0.04 × 10²¹ V/m² where it is small.", "The gradients are those of the magnetic state, whose order, uneven filling of the orbitals or slight distortion can give a site a gradient or an asymmetry that the structure's symmetry forbids. Where it makes a site's atoms differ, the largest is given. Vzz runs from −2.30 to +1.81 at Mn3. An NQR line leaves out the hyperfine field of that order, which would split it.", "The remaining notes are on the crystal's structure and ground state.", "In its magnetic order, a distortion strains the crystal by up to 1.3% and shifts atoms by up to 0.08 Å, which is averaged out in the structure that is given."]}, "run_times": {"this_property": ["r²SCAN single point with electric field gradients, 2 runs (24 atoms, spin-polarised): 2.4 min (270 k-points) and 6.1 min (588 k-points) on 16 vCPUs (AMD EPYC).", "r²SCAN single point (24 atoms, 270 k-points, spin-polarised): 2.8 min on 16 vCPUs (AMD EPYC).", "Together these used 3.0 vCPU-hours."]}}